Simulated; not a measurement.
{"formula": "Ni2CuAl", "space_group": "Fm-3m", "property": "relaxed structure and formation energy", "method": {"name": "r²SCAN", "program": "dft", "known_error": "On magnetic metals in our tests, it missed measured formation enthalpies by 0.08 eV per atom and volumes by 2% on average. Its competing phases and elements may have used any of our builds. Put on one zero, their energies agreed within 0.13 meV per atom in nine of ten, but about one magnetic run in fifty ended in another state."}, "notes": ["A learned potential took the relaxation's first steps, and DFT finished it. No distortion of lower symmetry was looked for, except any that an order of spins or orbitals brings, so the crystal may be unstable against one.", "The hull is built from a list of measured and predicted phases of these elements, in the same method. Most of those were relaxed by a learned potential and then loosely by DFT, which in a few left the potential's cell as it was.", "In our tests the cohesive energies of 22 transition metals missed by 0.4 eV per atom on average, and a compound carries its elements' errors in proportion.", "The states at the Fermi level are averaged over about 0.1 eV.", "The formation energy is relative to ferromagnetic fcc Ni, fcc Cu and fcc Al."], "caution": "Some of these results are doubtful; see the notes after them.", "structure": {"cell": {"a": 5.647}, "sites": [["Ni", "8c", 0.25, 0.25, 0.25], ["Cu", "4a", 0, 0, 0], ["Al", "4b", 0.5, 0.5, 0.5]], "relaxed_in": "r²SCAN", "before_relaxation": {"source": "a calculated one from the Alexandria database", "space_group": "Fm-3m", "cell": {"a": 5.711}, "sites": [["Ni", "8c", 0.25, 0.25, 0.25], ["Cu", "4a", 0, 0, 0], ["Al", "4b", 0.5, 0.5, 0.5]]}}, "values": {"formation_energy_eV_per_atom": -0.363, "energy_above_hull_meV_per_atom": 24, "cohesive_energy_eV_per_atom": 4.56, "band_gap_eV": 0.0, "states_at_fermi_level_per_eV_per_atom": 0.52, "unenhanced_sommerfeld_coefficient_mJ_per_K2_per_mol_of_atoms": 1.22, "density_g_per_cm3": 7.67, "volume_Å3_per_atom": 11.26, "magnetic_order": "ferromagnetic", "kind_of_order_is_decided_in_this_method": false, "net_moment_μB_per_formula_unit": 0.31, "dimensions_of_bonding": 3, "is_polar": false, "nearest_neighbours_Å": {"Ni–Al": 2.45, "Ni–Cu": 2.45}, "neighbours": {"Ni": "4 Al at 2.45 Å, 4 Cu at 2.45 Å and 6 Ni at 2.82 Å", "Cu": "8 Ni at 2.45 Å and 6 Al at 2.82 Å", "Al": "8 Ni at 2.45 Å and 6 Cu at 2.82 Å"}, "shortest_distances_of_other_pairs_Å": {"Cu–Cu": 3.99, "Al–Al": 3.99}, "lowest_mixture_of_other_formulas": [{"formula": "Ni2Al", "space_group": "Pmma", "share_of_atoms": 0.75, "formation_energy_eV_per_atom": -0.515, "structure_is_by_analogy": true}, {"formula": "Cu", "share_of_atoms": 0.25}], "energy_above_that_mixture_meV_per_atom": 23}, "measured": ["Measured on Ni2CuAl (alloy, Pm-3m): formation enthalpy -155.6 kJ/mol (high-temperature direct reaction calorimetry)."], "notes_on_the_results": {"notes": ["The crystal lies 24 meV per atom above another structure of this formula, one built by analogy with a form of Pt₂CuAl, in space group P4/mmm. That structure has a formation energy of −0.387 eV per atom and 11.2 Å³ per atom, and is listed with 4 atoms in its primitive cell. On its own mesh of k-points, that structure's gap is zero in r²SCAN.", "The relaxed crystal is itself among the listed phases, one built by analogy with a form of Pd₂CuAl.", "The magnetic order is undecided, since the lowest states are too close to rank with confidence. DFT often gives a metal weak moments that the real one lacks, so this one's may not be real."]}, "run_times": {"relaxation_and_ground_state": ["The learned potential PET-OMat, first guess at the structure, which DFT may not use (4 atoms): 8 s on 4 vCPUs (Intel Xeon).", "r²SCAN single point, 11 runs: from 5 s (4 atoms, 9×9×9 k-mesh, light settings) to 45 s (8 atoms, 512 k-points, spin-polarised, light settings) on 4 vCPUs, summing to 3.0 min.", "r²SCAN relaxation, 3 runs (4 atoms, 5 steps): from 13 s to 17 s (both of those: 17×17×17 k-mesh) on 4 vCPUs (Intel Xeon), summing to 46 s.", "r²SCAN relaxation, 2 runs (4 atoms, 17×17×17 k-mesh, spin-polarised): 6 s (4 steps) and 8 s (2 steps) on 16 vCPUs.", "r²SCAN single point with band energies (4 atoms, 17×17×17 k-mesh, bands at 177 k-points, spin-polarised): 23 s on 4 vCPUs (Intel Xeon).", "Together these used 21 vCPU-minutes."]}}